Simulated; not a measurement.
{"fragment": "cyclo[CH(CH2CH3)CH2CH2CH2CH2]", "formula": "C7H14", "face": "δ-Ni₂Si(100)", "about": "Part of a network of reactions for the thermal atomic layer deposition of Ni2Si on itself. The slab was cut from the crystal at rev-vdW-DF2's lattice (a = 5.016, b = 3.715, c = 7.040 Å), and is 6.9 Å thick, with its lowest 44% of atoms held and Ni outermost. In rev-vdW-DF2 it had the lowest surface energy, by only 1 to 3%, of 57 endings of 9 low-index faces that aren't polar, each in its smallest cell, at chemical potentials midway between those of the film's equilibria with its two neighbouring solids. In rev-vdW-DF2's tests of this slab with Cl, CO and an adatom, a finer k-mesh than the energies' moved an energy of adsorption by up to 0.007 eV (0.5%), a wider cell (where the site was the same) by 0.009 eV (0.7%), and more held layers by 0.07 eV (5.0%), where the percentages are of those energies' mean size. The film is taken to be this form of the crystal, though it may grow in another, or be amorphous.", "method": "Plane-wave PAW DFT. rev-vdW-DF2 made the structures and vibrations, from starts that learned potentials proposed, and r²SCAN+rVV10, optB88-vdW and RPBE are single points on those structures. optB88-vdW is close kin to rev-vdW-DF2, so their agreement shows little, and RPBE has no dispersion, so it binds large fragments too weakly. A star marks what is adsorbed. Each fragment is alone in its cell on a clean face, where a film that grows is crowded and rough. Energies are electronic, with no zero-point energy unless they say so. The slab is Ni48Si24, with its lowest 32 atoms held, in a cell of 1.05 nm² by 25 Å, with a dipole correction. Its k-mesh is 2×2 shifted for structures and 3×3 for energies, which are extrapolated from a Gaussian smearing of 0.2 eV. Each energy had a search for lower electronic states. rev-vdW-DF2's also tested for a magnet, and the other methods have spin only where it found one. Free molecules and solids were relaxed in rev-vdW-DF2 too, in cells and meshes of their own, and each method has one cutoff for them and the slab. Atoms count as bonded within 1.22 times the sum of their covalent radii plus 0.1 Å, and hollows of different stacking aren't told apart. Wavenumbers are with the slab held still, so by the reduced mass the stretch of a bond to one of its atoms is too low, by up to about half where that atom is much the lighter.", "search": "The learned potential PET-MAD relaxed 112 starts, which were made by docking it at random sites. It then tried 96 changes to the lowest. Another learned potential relaxed 144 more starts. DFT relaxed 5 of the proposed structures.", "known_errors": ["Against 9 binding energies of H, O and small molecules on Ru, Rh and Ir, derived from measurements, the mean absolute error was 0.33 eV (29% of the mean size) in rev-vdW-DF2, 0.49 (43%) in r²SCAN+rVV10, 0.33 (29%) in optB88-vdW and 0.29 (25%) in RPBE. In rev-vdW-DF2, all of them were too strong. RPBE's error is mostly that of NH₃ and two alkanes, which it binds too weakly or not at all. In rev-vdW-DF2, 7 differences between them of over 0.2 eV (0.61 on average) were 25% off, and 100% had the right sign. So rev-vdW-DF2 missed our pass mark (0.2 eV and 25%, with differences under 50% off and 85% right in sign). Trends between faces are barely tested. No measured case had a halogen, a precursor or a large ligand, or was on Mo or a compound.", "A random 75 early fragments were searched again, about three times as hard and from another seed. In rev-vdW-DF2 that found a state over 0.1 eV lower (3% of a mean formation energy) in 6 of them, by at most 0.8 eV. The larger ones among them had had about 50 to 65 starts on PET-MAD, where later ones have 112."], "adsorption_energy_eV": {"reaction": "cyclo[CH(CH2CH3)CH2CH2CH2CH2](g) → cyclo[CH(CH2CH3)CH2CH2CH2CH2]*", "rev-vdW-DF2": -0.89, "r²SCAN+rVV10": -1.04, "optB88-vdW": -0.99, "RPBE": 0.18, "range": "1.22 eV, 157% of their mean size (0.15 eV without RPBE)", "signs": "differ, but only by RPBE's"}, "formation_energy_eV": {"reaction": "7 CH4(g) → cyclo[CH(CH2CH3)CH2CH2CH2CH2]* + 7 H2(g)", "rev-vdW-DF2": 3.74, "r²SCAN+rVV10": 4.23, "optB88-vdW": 3.66, "RPBE": 5.85, "range": "2.19 eV, 50% of their mean size (0.57 eV without RPBE)", "signs": "agree"}, "desorption": {"about": "Whole, by detailed balance with an ideal gas, assuming that every collision sticks with no barrier, on 15 sites a nm². It may react sooner. The adsorbate's atoms vibrate harmonically on a rigid slab, with imaginary modes and those under 50 cm⁻¹ raised to that, which understates the entropy of what is loosely bound.", "°C": [200, 300, 400], "rev-vdW-DF2_zero_point_change_on_adsorbing_eV": -0.06, "free_energy_of_adsorption_at_10_Pa_eV": {"rev-vdW-DF2": [0.35, 0.61, 0.87], "r²SCAN+rVV10": [0.2, 0.46, 0.72], "optB88-vdW": [0.25, 0.51, 0.77]}, "log10_rate_constant_per_s": {"rev-vdW-DF2": [7.7, 9.3, 10.4], "r²SCAN+rVV10": [6.0, 7.9, 9.2], "optB88-vdW": [6.6, 8.4, 9.6], "range": [1.7, 1.4, 1.2]}, "unbound_at_this_structure_or_too_weakly_bound_for_a_rate_in": ["RPBE"]}, "in_rev-vdW-DF2": {"bonded": "H to 1 Ni", "bonds_to_the_slab_Å": {"H9–Ni(s)": [1.77]}, "own_bonds_Å": {"C1–C5": 1.53, "C5–C8": 1.52, "C8–H9": 1.14, "C8–C10": 1.53, "C10–C13": 1.54, "C13–C16": 1.55, "C8–C19": 1.53, "C16–C19": 1.54}, "bader_charge_e": 0.02, "bader_charges_e": {"C1": 0.02, "C5": 0.06, "C8": 0.05, "C10": 0.03, "C13": 0.03, "C16": 0.03, "C19": 0.03}, "work_function_eV": {"clean": 4.95, "with_it": 4.21}, "d_band_centre_of_the_bonded_atoms_when_clean_eV": -1.33, "largest_move_of_a_slab_atom_Å": 0.08, "wavenumbers_cm-1": "27 34 50 77 89 102 144 147 178 210 247 383 432 522 610 719 745 787 845 878 897 903 926 942 973 1018 1025 1079 1086 1137 1144 1155 1192 1202 1207 1244 1263 1268 1287 1312 1318 1332 1375 1402 1421 1423 1431 1435 1445 2549 2643 2752 2904 2910 2921 2937 2945 2976 2978 2983 2988 3000 3021", "poses_and_their_eV_above_it_on_the_structures_mesh": [["H to 1 Ni", 0.0], ["H to 1 Ni", 0.02], ["H to 1 Ni (×2)", 0.04], ["H to 1 Ni", 0.07]], "structure_Å": "C1 0.00 0.00 3.05; H2 -0.17 0.00 1.95; H3 -0.72 -0.72 3.48; H4 -0.25 1.00 3.42; C5 1.45 -0.37 3.37; H6 1.60 -0.34 4.47; H7 2.12 0.40 2.94; C8 1.88 -1.74 2.87; H9 1.71 -1.73 1.74; C10 3.35 -2.10 3.13; H11 3.58 -1.86 4.19; H12 4.05 -1.53 2.51; C13 3.44 -3.62 2.91; H14 3.89 -3.84 1.90; H15 4.10 -4.11 3.63; C16 1.98 -4.16 2.96; H17 1.67 -4.50 1.96; H18 1.88 -5.02 3.64; C19 1.12 -2.96 3.39; H20 1.07 -2.88 4.50; H21 0.09 -3.02 3.01; Ni(s) 1.89 -1.74 -0.02"}, "run_times": ["a search for a fragment's poses with the learned potential PET-MAD (93 atoms): 1,006 s on 16 vCPUs (Intel Xeon).", "relaxations with a learned potential, and not DFT (93 atoms): 28 s on one shared H100.", "rev-vdW-DF2 relaxation of a slab, 6 runs (72 to 93 atoms): 23 to 521 s each on 16 vCPUs (AMD EPYC, Intel Xeon).", "rev-vdW-DF2 single point on a slab, with a search for lower electronic states, 3 runs (72 to 93 atoms): 17 to 560 s each on 16 vCPUs (AMD EPYC).", "r²SCAN+rVV10 single point on a slab, with a search for lower electronic states, 2 runs (72 to 93 atoms): 100 to 138 s each on 16 vCPUs (AMD EPYC).", "optB88-vdW single point on a slab, with a search for lower electronic states, 2 runs (72 to 93 atoms): 37 to 176 s each on 16 vCPUs (AMD EPYC, Intel Xeon).", "RPBE single point on a slab, with a search for lower electronic states, 2 runs (72 to 93 atoms): 30 to 53 s each on 16 vCPUs (AMD EPYC).", "rev-vdW-DF2 force constants of an adsorbate by finite differences in the DFT code, 4 runs (93 atoms): 368 to 472 s each on 16 vCPUs (AMD EPYC)."]}